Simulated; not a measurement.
{"formula": "PtHg2", "space_group": "P4/mmm", "property": "relaxed structure and ground state", "method": {"name": "optB88-vdW", "program": "VASP 6.6.1", "in_general": "The crystal is relaxed with density functional theory in VASP, a plane-wave PAW code, using optB88-vdW, a nonlocal van der Waals functional, with spin. DFT starts from a learned potential's guess (PET-MAD or PET-OMat) where that lies near the starting structure, and from the starting structure too where the guess goes far. A few collinear magnetic orders are tried wherever a moment survives, and the relaxation keeps the starting symmetry unless such an order lowers it. All this is at 0 K, for perfectly ordered crystals, without zero-point energy, spin–orbit coupling or a Hubbard U. VASP gives the energies, forces and stresses, and our own optimiser moves the atoms and the cell, with the stress corrected for the finite cutoff."}, "structure": {"cell": {"a": 4.811, "c": 2.987}, "sites": [["Pt", "1a", 0, 0, 0], ["Hg", "2e", 0, 0.5, 0.5]], "relaxed_in": "optB88-vdW", "starting_structure": "a measured one from the Crystallography Open Database", "before_relaxation": {"space_group": "P4/mmm", "cell": {"a": 4.687, "c": 2.913}, "sites": [["Pt", "1a", 0, 0, 0], ["Hg", "2e", 0, 0.5, 0.5]]}}, "values": {"volume_Å3_per_atom": 23.04, "density_g_per_cm3": 14.32, "formation_energy_eV_per_atom": -0.012, "band_gap_eV": 0.0, "magnetic_order": "none"}, "measured": ["Measured at an unlisted temperature: a = 4.687 Å and c = 2.913 Å (Monatshefte für Chemie 84, 211, 1953; COD 1523216). The relaxed volume is 8.0% larger."], "notes_on_the_results": {"notes": ["Relaxed PtHg₂: space group P4/mmm, 3 atoms in the primitive cell, 23.04 Å³ per atom, 14.32 g/cm³", "Neighbours: Pt has 8 Hg at 2.83 Å and 2 Pt at 2.99 Å. Hg has 4 Pt at 2.83 Å and 6 Hg (2 at 2.99 and 4 at 3.40 Å).", "Formation energy: −0.012 eV per atom, from fcc Pt (space group Fm-3m) and β-Hg (space group I4/mmm; optB88-vdW puts this form 26 meV per atom lower than α-Hg).", "Magnetism: no moments. No lower state came from starting with parallel spins.", "Band gap (optB88-vdW): none, so it is a metal. The density of states at the Fermi level, averaged over about 0.1 eV, is 0.35 per eV per atom."]}, "run_times": {"this_calculation": ["VASP, optB88-vdW single point, 3 runs (3 atoms, light settings): from 16 s (350 k-points) to 36 s (350 k-points, spin-polarised) on 16 vCPUs, summing to 69 s.", "The learned potential PET-OMat, finite-difference Hessian to precondition DFT's relaxation, 2 runs (3 atoms): 10 to 12 s each on 4 vCPUs (Intel Xeon).", "VASP, optB88-vdW relaxation, 2 runs (3 atoms, 3 steps): 56 s (300 k-points) and 2.5 min (1,536 k-points) on 16 vCPUs (AMD EPYC).", "VASP, optB88-vdW single point with band energies (3 atoms, 576 k-points, bands at 165 k-points): 52 s on 16 vCPUs (AMD EPYC).", "Together these used 89 vCPU-minutes."]}}